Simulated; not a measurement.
{"property": "capture of carriers at a defect's level", "host": "zinc-blende GaAs", "formula": "GaAs", "space_group": "F-43m", "defect": "a vacancy of Ga", "symbol": "v_Ga", "level": "(-1/-2)", "series": ["Capture at the levels of v_Ga in zinc-blende GaAs", "Capture at the (-1/-2) level of v_Ga in zinc-blende GaAs, alone and with a neighbouring defect", "Capture at the (-1/-2) level of defects on a site of Ga in zinc-blende GaAs", "Capture at the (-1/-2) level of a vacancy on a cation's site, in several hosts"], "method": "Every value is calculated by DFT, and not measured, in our plane-wave PAW DFT code. Each is under its method's name: the screened hybrid HSE06; DD-r²SCAN, which is r²SCAN with a share of 1/ε∞ = 0.086 of unscreened exact exchange; the middle-range hybrid HISS; or plain r²SCAN, whose gap is too narrow. The cell has 216 sites, on r²SCAN's lattice, with one mean-value k-point and smooth cutoffs centred on 300 eV (HSE06 and HISS) and 360 eV (DD-r²SCAN and r²SCAN). The defect's runs and the band edges take large frozen cores for As. Each charge's start came from a search of many sites, shapes and spins in r²SCAN and HSE06, on an earlier build. HSE06 relaxed those starts. To find two states that a downhill path joins, one charge's structure is then given the other charge and relaxed. Each method relaxed both states at those spins, and followed each along the line through the minima, with closed shells kept unpolarised. Lower electronic states were searched for at both minima's structures, and not at the other points. The points take a looser SCF tolerance than the default, which moved a test's energy by under 0.2 meV. Where the carrier leaves its orbital on the defect, the difference of the two curves is extended as a straight line. Levels have Kumagai and Oba's correction (Phys. Rev. B 89, 195205), and count from that method's own band edges. The ions beyond the cell are added, as a second vibration that a point charge displaces, to the relaxation energies, Huang–Rhys factors, light, barriers and cross-sections. Cross-sections follow Alkauskas, Yan and Van de Walle (Phys. Rev. B 90, 075202), on each method's anharmonic curves. All take HSE06's electron–phonon coupling with the bands within 26 meV of the edge, uncorrected for the cell's charge, and a point charge's Sommerfeld factor at HSE06's harmonic mean mass. That analysis is by our own code. There is no spin–orbit coupling, dispersion term, vibrational entropy or narrowing of the gap by vibrations.", "lab_check": {"result": "This kind missed most of the marks that were set before it was compared with measurements. Only its levels passed. The figures are HSE06's, mostly for Si, Ge and GaN, and no gate oxide or silicon nitride was checked.", "levels": "Passed in HSE06 and DD-r²SCAN, and missed in the other two. 55 of 57 were found, and missed by 0.13 eV on average (10% of the gap), and by up to 0.67. DD-r²SCAN's missed by 0.13, HISS's by 0.18 and r²SCAN's by 0.28. Differences within a host missed by 0.14 eV, which is 90% of their mean size, though those over 0.2 eV had the right sign in 93% of pairs. The only three in oxides (Ga₂O₃ and ZnO) were all about 0.4 eV too shallow (34 to 71% of their depth). HSE06's gaps of GaN and AlN are 8% too narrow, and the other hybrids' 5 to 16% too wide. Oxides' gaps may be further off.", "relaxation_energies": "Missed. 20 were too large by 0.17 eV on average (53% of the measured mean), as an offset and not a factor, and the other hybrids' were larger still. In GaN about 0.07 eV of that comes from how the measured ones are defined. Changes within a host were good to 28%, and those over 0.1 eV had the right sign in 96% of pairs. Ten phonon energies were 37% too low, largely as they leave out the ions beyond the cell.", "light": "Missed. All 16 energies were too low, by 0.45 eV on average (17%; DD-r²SCAN's missed by 12% and HISS's by 11%) and by up to 1.3 in ZnO, though changes over 0.2 eV within a host all had the right sign. Ten widths in GaN were within 11% on average, but their order was unreliable.", "cross_sections": "Missed badly. 30 of 44 got a value. The 16 that release under three times their relaxation energy were off by a median factor of 10, and by up to 10⁵. The other 14 were off by a median factor of about 6,000, and by up to 10¹⁰ or more, nearly all too low, as were all 7 at attractive centres.", "barriers": "Missed. The cross-sections' own had a value for only 11, which missed by 0.02 eV on average, or as much as their size. Of the 16 classical barriers on the curves, 8 were under 0.1 eV, and the rest were 0.12 to 2.3 eV. So a high barrier or a small cross-section here doesn't show that the real capture is slow."}, "known_error": "A random sample, of 69 levels of 25 defects, was repeated in HSE06 in a cell about twice as large, at one k-point. In gaps over 2 eV the levels moved by 0.3% of the gap on average, the relaxation energies by 1.5% of their mean and the barriers by 5% of theirs. In narrower gaps those were 1.3%, 7% and 27%, the last mostly in a few cases. Cross-sections typically moved under twofold, but at worst by over 10⁵ (in Ge). By the later, fuller set of those repeats, about one in nine distances between the minima, and one in seven Huang–Rhys factors, moved by 10% or more. Searching 26 crossings in all coordinates changed their barriers by about 20% of their mean, and lowered 5 by over 0.1 eV. In a small cell, VASP's HSE06 repeated 172 sums of the two relaxation energies to 0.3% of their mean in the wider gaps, and to 0.5% in the narrower. In one more it ended in another electronic state, and was 55% higher. A barrier that rests on an extended curve is rough. Searching 61 defects again, with three times the random moves, found a lower state at 7 of their 183 stable charges (4%).", "definitions": "Q is the mass-weighted distance along the straight line from the higher charge's minimum (x = 0) to the lower's (x = 1). A charge's relaxation energy is its energy at the other's structure above its own minimum. Its phonon energy is from the cell's curvature along Q about that minimum, and its Huang–Rhys factor counts the phonons in its relaxation. A barrier on the curves is the least classical energy at which the two states meet, with the carrier at its band's edge. Tunnelling or a crossing off the line can make a real activation energy far lower, and a repulsive centre's field adds to it. Marcus's is (released − λ)²/4λ, for the mean relaxation energy λ, where the two are within twofold. A capture is inverted if it releases more than the final charge's relaxation energy. Light's energies are vertical ones, between the level and that band's edge. They're given where they lie in the gap and both charges keep the carrier on the defect, and don't show that it glows. A width is at half height, for a Gaussian. It takes one vibration along the line for all those in the cell, and so is narrower than they would give wherever soft and stiff ones both take part. A cross-section is for direct capture by many phonons alone, into one final structure, and is the coefficient over √(3kT/m), with the density-of-states mass. It leaves out capture through excited or hydrogen-like states, other vibrations, Auger capture and light, so a real one can be far larger. The carrier is taken to be in its band, though many oxides trap holes by themselves. A host's atom between the sites, with an empty site beside it, has sometimes just swung aside by about 1 Å, with its bonds whole. A small v is a vacancy.", "notes_with_values_in_HSE06_unless_they_name_another_method": ["Some of these results are doubtful; see the notes after them."], "band_gap_eV": {"HSE06": 1.35, "DD-r²SCAN": 1.35, "HISS": 1.72, "r²SCAN": 0.96}, "level_above_valence_band_eV": {"HSE06": 0.5, "DD-r²SCAN": 0.52, "HISS": 0.67, "r²SCAN": 0.38}, "distance_between_the_minima_u½Å": {"HSE06": 3.05, "DD-r²SCAN": 2.95, "HISS": 3.84, "r²SCAN": 2.23}, "longest_move_of_an_atom_Å": {"HSE06": 0.12, "DD-r²SCAN": 0.12, "HISS": 0.31, "r²SCAN": 0.09}, "part_of_each_relaxation_energy_from_ions_beyond_the_cell_eV": 0.01, "states": [{"charge": -1, "net_spin_μB": 2, "structure_in_HSE06": "A 4-fold site of Ga is empty.", "relaxation_energy_eV": {"HSE06": 0.13, "DD-r²SCAN": 0.12, "HISS": 0.21, "r²SCAN": 0.08}, "phonon_energy_meV": {"HSE06": 10, "DD-r²SCAN": 9, "HISS": 12, "r²SCAN": 11}, "Huang_Rhys_factor": {"HSE06": 12.0, "DD-r²SCAN": 11.0, "HISS": 16.0, "r²SCAN": 6.6}}, {"charge": -2, "net_spin_μB": 1, "structure_in_HSE06": "A 4-fold site of Ga is empty.", "relaxation_energy_eV": {"HSE06": 0.18, "DD-r²SCAN": 0.17, "HISS": 0.33, "r²SCAN": 0.1}, "phonon_energy_meV": {"HSE06": 13, "DD-r²SCAN": 13, "HISS": 14, "r²SCAN": 13}, "Huang_Rhys_factor": {"HSE06": 13.0, "DD-r²SCAN": 13.0, "HISS": 23.0, "r²SCAN": 7.1}}], "electron_capture": {"reaction": "v_Ga(-1) + e⁻ → v_Ga(-2)", "centre": "repulsive", "energy_released_eV": {"HSE06": 0.85, "DD-r²SCAN": 0.82, "HISS": 1.04, "r²SCAN": 0.58}, "barrier_rests_on_an_extended_curve_in": "HSE06, DD-r²SCAN, HISS and r²SCAN", "barrier_on_the_curves_eV": {"HSE06": 0.52, "DD-r²SCAN": 0.5, "HISS": 0.47, "r²SCAN": "0.5 to 1.1, by where the extension begins"}, "Marcus's_barrier_eV": {"HSE06": 0.8, "DD-r²SCAN": 0.81, "HISS": 0.57, "r²SCAN": 0.65}, "emitted_light_eV": {"HSE06": 0.67, "DD-r²SCAN": 0.65, "HISS": 0.72, "r²SCAN": 0.48}, "its_width_at_0_K_eV": {"HSE06": 0.12, "DD-r²SCAN": 0.12, "HISS": 0.15}, "absorbed_light_that_frees_the_carrier_eV": {"HSE06": 0.98, "DD-r²SCAN": 0.94, "HISS": 1.25, "r²SCAN": 0.66}, "doubts_on_the_cross_section": "In HSE06 the capture releases over three times its relaxation energy, where one vibration gives far too little, and other routes usually take over. The coupling along the line is very weak, as it is where symmetry forbids it, so other vibrations, or a band just past the edge, may carry the capture. The coupling is that of one of several orbitals of nearly the same energy, so the carrier's own may differ.", "direct_multiphonon_cross_section_at_300_K_cm²": {"HSE06": "under 1e-24", "DD-r²SCAN": "under 1e-24"}, "in_HSE06": {"coupling_eV_per_u½Å": 0.0001, "coupling_taken_at": "v_Ga(-2)", "Sommerfeld_factor_at_300_K": 0.24}}, "hole_capture": {"reaction": "v_Ga(-2) + h⁺ → v_Ga(-1)", "centre": "attractive", "energy_released_eV": {"HSE06": 0.5, "DD-r²SCAN": 0.52, "HISS": 0.67, "r²SCAN": 0.38}, "barrier_rests_on_an_extended_curve_in": "HSE06, DD-r²SCAN, HISS and r²SCAN", "barrier_on_the_curves_eV": {"HSE06": 0.41, "DD-r²SCAN": 0.56, "HISS": "0.3 to 0.7, by where the extension begins", "r²SCAN": 0.38}, "Marcus's_barrier_eV": {"HSE06": 0.2, "DD-r²SCAN": 0.25, "HISS": 0.16, "r²SCAN": 0.23}, "emitted_light_eV": {"HSE06": 0.37, "DD-r²SCAN": 0.41, "HISS": 0.47, "r²SCAN": 0.3}, "its_width_at_0_K_eV": {"HSE06": 0.09, "DD-r²SCAN": 0.09, "HISS": 0.09, "r²SCAN": 0.08}, "absorbed_light_that_frees_the_carrier_eV": {"HSE06": 0.68, "DD-r²SCAN": 0.69, "HISS": 1.0, "r²SCAN": 0.48}, "doubts_on_the_cross_section": "In HSE06 the capture releases over three times its relaxation energy, where one vibration gives far too little, and other routes usually take over. An attractive centre often captures much faster through its hydrogen-like states.", "direct_multiphonon_cross_section_at_300_K_cm²": {"HSE06": 1.5e-17, "DD-r²SCAN": 6.9e-19, "r²SCAN": 6.6e-17}, "its_range_among_the_hybrids_in_decades": 1.3, "in_HSE06": {"coupling_eV_per_u½Å": 0.022, "coupling_taken_at": "v_Ga(-1)", "Sommerfeld_factor_at_300_K": 8.7, "coefficient_at_300_K_cm³_per_s": 2.3e-10, "cross_section_cm²": {"150 K": 2.8e-19, "450 K": 1.8e-16}, "its_activation_energy_near_300_K_eV": 0.16}}, "agreement_between_methods": {"the_level_lies": {"in the gap's lower half": "HSE06, DD-r²SCAN, HISS and r²SCAN"}, "the_lower_barrier_on_the_curves_is": {"the hole's": "HSE06", "the electron's": "DD-r²SCAN"}, "the_electron's_capture_is": {"inverted": "HSE06, DD-r²SCAN, HISS and r²SCAN"}, "the_hole's_capture_is": {"inverted": "HSE06, DD-r²SCAN, HISS and r²SCAN"}, "range_of_λ_among_the_hybrids_as_percent_of_its_mean": 66}, "atoms_in_HSE06": {"orbital_that_takes_the_carrier": "By Löwdin's projections at x = 0.5 and one k-point, which can make like atoms differ, it has 22% on As3 (mostly p) and 22% on As2 (mostly p), and 17% on the half of the atoms that is furthest from the defect.", "bonds_and_near_distances_that_change_most_Å_from_-1_to_-2": ["As2–As3 3.681 → 3.563", "As1–As3 3.622 → 3.529", "As2–As1 3.621 → 3.529", "Ga2–As3 2.462 → 2.422", "As2–Ga1 2.462 → 2.422", "Ga2–As7 2.459 → 2.483", "Ga1–As8 2.459 → 2.483", "Ga2–As6 2.459 → 2.481", "Ga1–As5 2.459 → 2.481"], "shortest_distances_between_a_vacancy's_neighbours_Å": ["As–As 3.62 → 3.53 (4.01 in the perfect crystal)", "As–As 3.62 → 3.53 (4.01 in the perfect crystal)", "As–As 3.68 → 3.56 (4.01 in the perfect crystal)", "As–As 3.62 → 3.69 (4.01 in the perfect crystal)", "As–As 3.69 → 3.69 (4.01 in the perfect crystal)", "As–As 3.69 → 3.69 (4.01 in the perfect crystal)"], "columns": "atom | place at x = 0, in Å from the defect's middle | move to x = 1, in Å | moments at x = 0 and 1, in μB | Bader charges likewise", "nearest_atoms": ["As1 | -1.23 1.24 -1.23 | 0.01 0.02 0.01 | 0.03 0.02 | -0.65 -0.64", "As2 | 1.32 -1.33 -1.28 | -0.04 0.10 0.04 | 0.34 0.04 | -0.60 -0.64", "As3 | -1.28 -1.33 1.32 | 0.04 0.10 -0.04 | 0.34 0.04 | -0.60 -0.64", "As4 | 1.33 1.28 1.33 | 0.05 0.09 0.05 | 0.35 0.47 | -0.60 -0.56", "Ga1 | 2.77 -0.01 -2.77 | 0.00 -0.09 -0.01 | 0.03 0.00 | 0.79 0.77", "Ga2 | -2.78 -0.01 2.77 | -0.01 -0.09 0.00 | 0.03 0.00 | 0.79 0.77", "As5 | 1.39 1.43 -4.22 | 0.02 -0.02 0.01 | 0.00 0.00 | -0.82 -0.82", "As6 | -4.22 1.43 1.39 | 0.01 -0.02 0.02 | 0.00 0.00 | -0.82 -0.82", "As7 | -1.41 1.41 4.24 | -0.03 -0.02 0.00 | 0.00 0.00 | -0.82 -0.82", "As8 | 4.24 1.41 -1.41 | 0.00 -0.02 -0.03 | 0.00 0.00 | -0.82 -0.82"]}, "curves_in_HSE06": {"columns": "x | Q in u½Å | the cell's energy in eV above its own minimum, of v_Ga(-1) | of v_Ga(-2). Brackets mark a point that the curve leaves out, as one charge's electrons are changing their state there or before it, and a dash one that wasn't obtained.", "points": ["-4.25 | -12.93 | 2.598 | –", "-3.24 | -9.87 | 1.419 | –", "-2.30 | -7.01 | 0.657 | –", "-1.13 | -3.44 | 0.139 | (0.399)", "0.00 | 0.00 | 0.000 | 0.163", "0.25 | 0.76 | 0.007 | 0.093", "0.50 | 1.52 | 0.028 | 0.042", "0.75 | 2.28 | 0.063 | 0.011", "1.00 | 3.05 | 0.111 | 0.000", "1.90 | 5.80 | (0.397) | 0.146", "2.82 | 8.60 | (0.897) | 0.605", "3.77 | 11.47 | – | 1.400", "4.76 | 14.50 | – | 2.598"]}, "host_crystal": {"primitive_cell_Å": ["2.8340 -2.8341 0.0000", "-2.8340 0.0000 -2.8340", "2.8340 2.8341 0.0000"], "supercell_matrix": [[3, 6, 3], [3, 0, 3], [3, 0, -3]], "nearest_image_Å": 17, "means_over_directions_in_r²SCAN": {"optical_permittivity": 11.67, "static_permittivity": 13.6, "mean_longitudinal_optical_phonon_meV": 36}, "masses_of_one_band_and_valley_in_HSE06": {"electron": {"density_of_states": 0.061, "harmonic_mean": 0.061}, "hole": {"density_of_states": 0.58, "harmonic_mean": 0.13}}}, "notes_on_the_results": {"notes_with_values_in_HSE06_unless_they_name_another_method": ["In HISS an atom ended over 0.25 Å from its start, so the values are for another structure than HSE06's.", "In r²SCAN the range of the electron's barrier includes an extension from a point at which two orbitals seem to mix, which tends to be too high.", "In r²SCAN the curves leave out one or more points at or between the minima, from where the energy or slope breaks from their trend, so barriers beyond that are less sure.", "In this host bonds that should be equal can come out slightly unequal. "]}, "run_times": ["HSE06 relaxation and search for lower electronic states in our DFT code, 3 runs (215 atoms): 32 to 42 s each on one H200.", "HSE06 in our DFT code: both charges' relaxations, the points of both curves, and the searches for lower electronic states (215 atoms): 328 s on one H200.", "HSE06 relaxation of the perfect supercell, and band edges in the primitive cell, in our DFT code (216 atoms): 13 s on one H200.", "HSE06 electron–phonon couplings with the band edges in our DFT code (215 atoms): 251 s on one H200.", "DD-r²SCAN in our DFT code: both charges' relaxations, the points of both curves, and the searches for lower electronic states (215 atoms): 385 s on one H200.", "DD-r²SCAN relaxation of the perfect supercell, and band edges in the primitive cell, in our DFT code (216 atoms): 17 s on one H100.", "HISS in our DFT code: both charges' relaxations, the points of both curves, and the searches for lower electronic states (215 atoms): 412 s on one H200.", "HISS relaxation of the perfect supercell, and band edges in the primitive cell, in our DFT code (216 atoms): 24 s on one H100.", "r²SCAN in our DFT code: both charges' relaxations, the points of both curves, and the searches for lower electronic states (215 atoms): 1,264 s on 32 vCPUs (AMD EPYC).", "r²SCAN relaxation of the perfect supercell, and band edges in the primitive cell, in our DFT code (216 atoms): 34 s on 32 vCPUs (AMD EPYC)."]}